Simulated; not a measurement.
{"formula": "Ce3Th3O11", "space_group": "Pm", "property": "band gap", "method": {"name": "HSE06, without phonons or spin–orbit coupling", "program": "dft", "known_error": "We have no test on such magnets, and in our tests on 44 magnetic insulators of 3d metals HSE06 missed the measured gap by 0.7 eV on average."}, "notes": ["The least direct gap is taken within one spin.", "HSE06 with spin–orbit coupling isn't set up here for magnets.", "Spin–orbit coupling, which is left out, splits a partly filled f shell, and may change this gap markedly.", "Coordinates of k are in the reciprocal axes of the conventional cell.", "The remaining notes are on the crystal's structure and ground state.", "r²SCAN+U can choose the wrong magnetic order, or give one to a crystal that really has none."], "caution": "The crystal's structure or ground state is in some doubt; see the notes after the results.", "structure": {"cell": {"a": 6.854, "b": 3.927, "c": 9.67, "beta": 89.99}, "sites": [["Ce", "1a", 0, 0, 0], ["Ce", "1a", 0.3459, 0, 0.6541], ["Ce", "1b", 0.5314, 0.5, 0.0076], ["Th", "1a", 0.6835, 0, 0.3369], ["Th", "1b", 0.1838, 0.5, 0.3281], ["Th", "1b", 0.8557, 0.5, 0.6712], ["O", "1a", 0.0124, 0, 0.2458], ["O", "1a", 0.0332, 0, 0.7575], ["O", "1a", 0.3502, 0, 0.4116], ["O", "1a", 0.6633, 0, 0.0774], ["O", "1a", 0.6892, 0, 0.5892], ["O", "1b", 0.176, 0.5, 0.5738], ["O", "1b", 0.2047, 0.5, 0.0643], ["O", "1b", 0.4907, 0.5, 0.771], ["O", "1b", 0.52, 0.5, 0.2539], ["O", "1b", 0.8448, 0.5, 0.9166], ["O", "1b", 0.8489, 0.5, 0.4172]], "relaxed_in": "r²SCAN+U (U = 1 eV on Ce)", "starting_structure": "a calculated one from the Materials Project"}, "values": {"band_gap_eV": 0.26, "gap_type": "indirect", "valence_top_at": "zone-boundary point k = (0, 0.5, 0)", "conduction_bottom_at": "Γ", "least_direct_gap_eV": 0.3, "least_direct_gap_at": "Γ", "band_gap_with_spin_orbit_eV": null, "sizes_of_the_largest_moments_within_atomic_spheres_μB": {"Ce": 0.88}}, "ground_state": {"method": "r²SCAN+U", "program": "dft", "energy_above_hull_meV_per_atom": 27, "band_gap_eV": 0.0, "band_gap_with_spin_orbit_eV": 0.0, "magnetic_order": "ferromagnetic", "kind_of_order_is_decided_in_this_method": false}, "notes_on_the_results": {"notes": ["Both edges belong to the majority spin.", "The remaining notes are on the crystal's structure and ground state.", "One compound that might be among its lowest competing phases, Ce₁₆O₂₇ (from the Materials Project, space group P1, with 86 atoms in its primitive cell), went uncalculated, so the energy above the hull may be too low.", "The magnetic order is undecided, since the lowest states are too close to rank with confidence.", "The crystal comes out as a metal with its U, which suits insulators: a U favours moments, and an order of charges or orbitals that would open a gap can be missed."]}, "run_times": {"this_property": ["HSE06 single point with band energies, 2 runs (17 atoms, 72 k-points, bands at 6 k-points, spin-polarised): 43 to 45 min each on 16 vCPUs (AMD EPYC).", "HSE06 single point with band energies (17 atoms, 72 k-points, bands at 6 k-points, spin-polarised): 17 min on 32 vCPUs (AMD EPYC).", "PBEsol+U single point, 2 runs (17 atoms, 12 k-points, spin-polarised): 41 to 56 s each on 4 vCPUs (Intel Xeon).", "PBEsol+U search for the lowest filling of the orbitals (17 atoms, 12 k-points, spin-polarised, light settings): 78 s on 4 vCPUs (Intel Xeon Platinum 8488C).", "HSE06 single point with band energies, with its SCF unconverged (17 atoms, 72 k-points, bands at 6 k-points, spin-polarised): 76 s on 32 vCPUs (AMD EPYC).", "Together these used 34 vCPU-hours."]}}